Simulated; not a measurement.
{"formula": "Mg2CdSeS2", "space_group": "Cmc2_1", "property": "electric field gradients and quadrupole couplings", "method": {"name": "r²SCAN+rVV10", "program": "dft", "known_error": "In our tests on 74 crystals, 83 quadrupole couplings of various elements lay typically 10% from the measured ones, and within 25% four times in five, though small ones can be far off."}, "notes": ["The gradients are for atoms at rest. Vzz is the tensor's principal value of largest size. A coupling is the size of eQVzz/h, for the isotope's tabulated quadrupole moment Q (Stone, IAEA, INDC(NDS)-0833, 2021).", "The remaining notes are on the crystal's structure and ground state.", "The gap in r²SCAN+rVV10 is typically 20 to 30% too narrow, by our tests."], "caution": "Some of these results are doubtful; see the notes after them.", "values": {"sites": {"Mg": {"Vzz_1e21_V_per_m2": 0.36, "asymmetry": 0.12, "Vzz_axis": "towards a neighbouring Se", "isotope": "25Mg", "quadrupole_coupling_size_MHz": 1.72, "highest_NQR_line_MHz": 0.514}, "Cd": {"Vzz_1e21_V_per_m2": 1.78, "asymmetry": 0.88}, "Se": {"Vzz_1e21_V_per_m2": -7.5, "asymmetry": 0.76}, "S": {"Vzz_1e21_V_per_m2": 3.53, "asymmetry": 0.07, "isotope": "33S", "quadrupole_coupling_size_MHz": 5.93, "highest_NQR_line_MHz": 2.97}}}, "structure": {"cell": {"a": 12.379, "b": 7.112, "c": 6.644}, "sites": [["Mg", "8b", 0.1739, 0.1601, 0], ["Cd", "4a", 0, 0.3201, 0.4829], ["Se", "4a", 0, 0.3205, 0.8823], ["S", "8b", 0.1735, 0.1604, 0.3684]], "relaxed_in": "r²SCAN+rVV10", "starting_structure": "a calculated one from the Alexandria database"}, "ground_state": {"method": "r²SCAN+rVV10", "program": "dft", "energy_above_hull_meV_per_atom": 59, "magnetic_order": "none"}, "notes_on_the_results": {"notes": ["Among the atoms of Mg, Vzz lies along 4 different directions.", "Where the asymmetry is near 1, Vzz's sign and axis say little."]}, "run_times": {"this_property": ["r²SCAN+rVV10 single point with electric field gradients (12 atoms, 128 k-points): 33 s on 4 vCPUs (Intel Xeon)."]}}